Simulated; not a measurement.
{"formula": "CsSnSe3", "space_group": "P-1", "property": "band gap under pressure", "method": {"name": "r²SCAN+rVV10, from cells of slightly less and more volume with the shape and atoms relaxed, at 0 K", "program": "dft", "known_error": "In our tests of r²SCAN on nine mostly stiff crystals without moments, the gap's dE/d ln V was on average 1.0 eV from the measured one and its dE/dP 7 meV per GPa, though a soft crystal's error per GPa can be many times that."}, "notes": ["The slopes leave out spin–orbit coupling, which can change them.", "The remaining notes are on the crystal's structure and ground state.", "The gap in r²SCAN+rVV10 is typically 20 to 30% too narrow, by our tests."], "caution": "Some of these results are doubtful; see the notes after them.", "values": {"gap_slope_with_pressure_meV_per_GPa": -159, "gap_slope_with_log_volume_eV": 1.82, "least_direct_gap_slope_with_log_volume_eV": 0.94, "hydrostatic_bulk_modulus_GPa": 11.4}, "structure": {"cell": {"a": 7.13, "b": 7.112, "c": 8.08, "alpha": 93.55, "beta": 115.83, "gamma": 109.27}, "sites": [["Cs", "2i", 0.231, 0.1892, 0.3693], ["Sn", "2i", 0.2236, 0.5143, 0.9271], ["Se", "2i", 0.1851, 0.6228, 0.6148], ["Se", "2i", 0.228, 0.6986, 0.2115], ["Se", "2i", 0.3358, 0.2091, 0.9476]], "relaxed_in": "r²SCAN+rVV10", "starting_structure": "a calculated one from the Materials Project"}, "ground_state": {"method": "r²SCAN+rVV10", "program": "dft", "energy_above_hull_meV_per_atom": 0, "band_gap_eV": 1.33, "band_gap_with_spin_orbit_eV": 1.33, "magnetic_order": "none"}, "notes_on_the_results": {"notes": ["With 2% less and more volume (steps of 0.02 in ln V), and the shape and atoms relaxed, the pressure changes by +0.26 and −0.20 GPa, which is a bulk modulus of 11.4 GPa. Each 1% of volume changes a by 0.10%, b by 0.93% and c by 0.01%, and the angles too.", "The r²SCAN+rVV10 gap changes by −36 meV when squeezed and by +36 meV when stretched, so dE/d ln V is 1.82 eV and dE/dP is −159.5 meV per GPa.", "The least direct gap changes by −19 meV when squeezed and by +18 meV when stretched, so its dE/d ln V is 0.94 eV and its dE/dP is −82.5 meV per GPa.", "A slope of under 1 eV in the volume is within the method's error, so even its sign is unsure."]}, "run_times": {"this_property": ["r²SCAN+rVV10 relaxation in a fixed cell, 11 runs (10 atoms, 144 k-points): from 25 s (3 steps) to 52 s (5 steps) on 16 vCPUs (AMD EPYC), summing to 7.2 min.", "r²SCAN+rVV10 single point with band energies, 3 runs (10 atoms, 36 k-points, bands at 38 k-points): 10 to 11 s each on 16 vCPUs (AMD EPYC), summing to 32 s.", "Together these used 2.1 vCPU-hours."]}}